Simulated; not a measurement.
{"formula": "AlHTe", "space_group": "P1", "property": "orbital make-up of the electronic states", "method": {"name": "r²SCAN+rVV10, with Löwdin's projections of the states", "program": "our DFT code", "known_error": "In our tests on 61 crystals, our DFT code and VASP agreed within 0.05 eV on a centre and 1 point on a share nine times in ten, but another choice of orbitals often changes a share by 10 to 60% of itself, and typically moves a centre by 0.1 eV, or by 0.3 for an early metal's d and 0.7 for a metal's p."}, "notes": ["Our DFT code projects the states on free atoms' orbitals, made orthogonal by Löwdin's method, and our own script averages over energy, so counts and shares are approximate.", "A shell's centre is the mean energy of the middle 80% of its filled states, over all its element's atoms, and its marks are the means around their 10% and 90% points. Its count includes its share of the bonds, so a formally empty shell has one too.", "Energies are from the valence-band top, and states are counted down to −12 eV, or −17 for Al 3p, Te 5s and Te 5p. A shell may have gaps between its marks, so its centre is a mean and needn't be a level. Weight in a distant band can pull a mark far out, and the centre too.", "The shares of the highest filled and the lowest empty state are means over any states that are degenerate with them. Those within 0.3 eV can differ, since a flatter band nearby can outweigh that state.", "The rest of the states lies in shells that aren't named, such as most elements' outer s, or in no orbital, as between the atoms.", "These states are calculated without spin–orbit coupling, which would split Te 5p.", "The remaining notes are on the crystal's structure and ground state.", "The gap in r²SCAN+rVV10 is typically 20 to 30% too narrow, by our tests.", "With spin–orbit coupling a gap in r²SCAN+rVV10 is usually too narrow, so it needn't be nearer the real one than the gap without."], "structure": {"cell": {"a": 4.078, "b": 4.078, "c": 10.909, "alpha": 90.22, "beta": 89.99, "gamma": 120}, "sites": [["Al", "1a", 0, 0, 0], ["Al", "1a", 0.0013, 0.0028, 0.2349], ["H", "1a", 0.0371, 0.0873, 0.6271], ["H", "1a", 0.9454, 0.8854, 0.6073], ["Te", "1a", 0.6661, 0.332, 0.8839], ["Te", "1a", 0.6687, 0.3376, 0.3511]], "relaxed_in": "r²SCAN+rVV10", "starting_structure": "a calculated one from the Open Quantum Materials Database"}, "values": {"filled_shells": {"Al 3p": {"electrons_per_atom": 1.9, "centre_eV": null, "lower_mark_eV": null, "upper_mark_eV": -0.8}, "H 1s": {"electrons_per_atom": 1.0, "centre_eV": -5.63, "lower_mark_eV": -5.9, "upper_mark_eV": -5.2}, "Te 5s": {"electrons_per_atom": 1.7, "centre_eV": -10.93, "lower_mark_eV": -11.7, "upper_mark_eV": -6.6}, "Te 5p": {"electrons_per_atom": 4.3, "centre_eV": -2.4, "lower_mark_eV": -5.1, "upper_mark_eV": -0.9}}, "shares_within_0.3_eV_of_the_valence_band_top_percent": {"Te 5p": 63, "Al 3p": 26, "Te 5s": 1, "the rest": 10}, "shares_within_0.3_eV_of_the_conduction_band_bottom_percent": {"Al 3p": 50, "Te 5p": 28, "Te 5s": 5, "the rest": 15}, "shares_of_the_highest_filled_state_percent": {"Te 5p": 68, "Al 3p": 21, "the rest": 10}, "shares_of_the_lowest_empty_state_percent": {"Al 3p": 55, "Te 5p": 35, "H 1s": 1, "the rest": 9}}, "ground_state": {"method": "r²SCAN+rVV10", "program": "our DFT code", "energy_above_hull_meV_per_atom": 48, "magnetic_order": "none"}, "notes_on_the_results": {"notes": ["Part of Al 3p lies far down, among the s bands, which pull its lower mark down to −11.1 eV, and can pull its centre too, which comes out at −3.55 eV, so neither is given as a value.", "The remaining notes are on the crystal's structure and ground state.", "The crystal's structure is within 0.1 Å of space group Cm."]}, "run_times": {"this_property": ["Our DFT code, r²SCAN+rVV10 single point with density of states (6 atoms, 147 k-points, 1,280-point k-mesh for the density of states): 53 s on 16 vCPUs (Intel Xeon)."]}}